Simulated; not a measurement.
{"material": "amorphous Si₅₄B₃₄C₁₂ at 2.315 g/cm³", "nominal_atomic_percent": {"B": 34.0, "C": 12.0, "Si": 54.0}, "how_its_cells_were_made": "Learned potentials (NEPs) cooled 6 melts of about 100 atoms (starting temperature 2700 to 3700 K) at 5.8 to 30 K/ps, at the stated density. Of several coolings of each, the amorphous one of lowest energy was annealed by the learned potential PET-MAD. The amorphous ones were 4 from NEP89 and 2 from the NEP fitted to PBEsol. VASP, in r²SCAN+rVV10 without spin, then relaxed each glass's atoms at 0 K. Springs hindered gas molecules from forming while it was hot. The density is an input. So fast a quench leaves far more dangling bonds than a real film has, and the composition may really crystallise or unmix.", "cell": "Number 5 of 6. One cell's values scatter about the glass's.", "atoms_in_the_cell": {"B": 34, "C": 12, "Si": 54}, "structure": {"method": "A learned potential's quench, last relaxed in r²SCAN+rVV10 by our DFT code.", "cubic_cell_side_angstrom": 11.331, "positions_angstrom": {"B": [[5.54, 6.02, 9.96], [9.95, 1.48, 8.69], [6.76, 5.33, 7.13], [9.47, 11.22, 9.14], [8.38, 2.28, 2.39], [1.44, 8.93, 7.68], [1.29, 9.45, 9.2], [3.94, 4.69, 1.27], [3.39, 1.12, 2.94], [6.91, 6.99, 9.98], [8.98, 3.78, 3.21], [6.91, 0.87, 10.15], [1.32, 2.35, 0.22], [7.04, 1.37, 3.1], [6.73, 4.24, 0.76], [4.2, 7.48, 4.53], [5.37, 1.3, 9.89], [8.58, 1.18, 9.93], [2.37, 9.17, 4.72], [0.64, 5.81, 9.7], [4.54, 2.16, 11.15], [0.15, 1.92, 3.64], [6.1, 6.42, 8.32], [7.94, 3.94, 1.92], [2.84, 2.36, 10.86], [3.83, 3.75, 11.19], [10.42, 1.46, 7.0], [11.19, 0.28, 4.02], [7.02, 5.45, 10.89], [10.05, 2.48, 3.19], [11.07, 2.51, 10.99], [3.69, 1.15, 10.05], [5.22, 3.4, 0.88], [9.64, 2.59, 10.11]], "C": [[2.24, 9.37, 3.03], [7.22, 7.23, 2.76], [8.58, 8.23, 4.94], [3.51, 10.29, 5.47], [7.01, 5.37, 5.55], [1.48, 6.17, 2.86], [6.66, 10.65, 5.73], [5.49, 7.91, 5.29], [4.22, 7.18, 2.98], [2.7, 7.68, 0.31], [2.8, 7.52, 5.24], [5.33, 9.82, 2.95]], "Si": [[1.2, 4.47, 6.21], [10.4, 8.69, 2.03], [1.9, 4.58, 1.81], [8.53, 4.31, 9.82], [10.12, 5.82, 8.8], [3.66, 10.45, 2.28], [8.66, 4.29, 5.2], [5.94, 8.43, 11.18], [2.83, 7.51, 7.1], [10.33, 7.48, 5.19], [3.66, 9.83, 7.32], [6.33, 10.14, 7.55], [2.23, 5.86, 4.56], [0.56, 9.2, 5.87], [0.77, 2.09, 5.67], [9.41, 1.57, 0.69], [6.88, 10.77, 2.47], [6.89, 1.14, 5.18], [7.76, 5.97, 1.44], [2.11, 5.44, 8.29], [10.35, 5.48, 6.43], [5.16, 2.67, 8.25], [0.32, 0.55, 0.6], [4.9, 2.25, 5.93], [3.13, 0.86, 5.02], [10.3, 8.48, 11.08], [7.08, 7.07, 4.69], [6.88, 10.54, 0.11], [0.39, 4.53, 0.02], [8.58, 2.27, 6.44], [4.18, 4.61, 9.25], [8.37, 9.82, 5.89], [3.06, 10.59, 9.5], [8.74, 7.66, 9.41], [4.02, 6.3, 0.03], [5.64, 8.07, 2.21], [5.62, 4.27, 4.79], [11.25, 10.64, 9.93], [0.62, 10.35, 2.62], [8.35, 8.79, 3.07], [9.14, 10.68, 11.1], [3.75, 9.28, 11.33], [4.26, 5.31, 3.15], [1.17, 7.68, 10.44], [10.39, 11.12, 5.81], [5.32, 7.9, 7.17], [5.17, 1.92, 2.39], [5.26, 9.76, 4.82], [8.52, 9.7, 8.27], [11.01, 6.68, 3.04], [1.73, 2.24, 2.37], [9.93, 5.03, 1.75], [2.53, 7.65, 2.24], [7.31, 3.56, 8.0]]}}, "density": {"method": "It's an input.", "g_per_cm3": 2.31}, "pressure": {"method": "The static pressure at that density, in r²SCAN+rVV10 by our DFT code.", "known_error": "It was within 1.5 GPa of VASP's in 19 films. It depends on the quench, and isn't a prediction of a deposited film's stress.", "gpa": -5.4}, "thermal_conductivity": {"method": "Calculated by the harmonic theory of Allen and Feldman, in r²SCAN+rVV10 without spin, by our plane-wave PAW DFT code. That relaxed the cell's atoms again at its volume, to 0.003 eV/Å, and found its force constants by perturbation theory, at 500 eV and the k-point (¼, ¼, ¼). They were interpolated to 4×4×4 wavevectors. The long-ranged forces of the Born charges are left out in this cell, where the filled and empty levels at that k-point, which may be a defect's, lie within 0.5 eV, and the levels there are smeared by 0.05 eV. A mode's diffusivity sums its couplings to the others by the heat flux, and we gave that sum's delta function a Gaussian's standard deviation of 1.3 meV, which is four spacings of the lower half of the modes. The modes have Bose–Einstein statistics, and the structure is frozen at every temperature. Anharmonicity, the long free paths of sound waves, any electrons' heat and a film's interfaces are left out.", "known_error": "It failed its check, and can read far too low. For 17 films of silicon nitride, silicon and carbon at room temperature, it gave a median 0.7 of the measured value, and 0.4 to 1.0 for eight in ten. It told them apart no better than one constant does. Hydrogenated silicon came out at a third of the measured value, and a bulk diamond-like carbon at under a tenth. Three carbon films read 0.8 to 1.5 at room temperature, and 0.4 to 0.9 at 100 K.", "cautions": ["Some of these results are doubtful; see the notes after them."], "at_300_k_w_per_m_k": 0.836, "along_x_y_and_z_at_300_k_w_per_m_k": [0.911, 0.797, 0.8], "by_temperature_w_per_m_k": {"100 K": 0.43, "150 K": 0.608, "200 K": 0.719, "250 K": 0.79, "300 K": 0.836, "400 K": 0.89, "500 K": 0.918, "600 K": 0.934}, "notes_on_the_results": {"cautions": ["In this cell, halving or doubling the Gaussian changes the value at 100 K by 17%."]}}, "run_times": ["r²SCAN+rVV10 relaxation, perturbation theory and Allen–Feldman sums in our DFT code (100 atoms): 430 s on 16 vCPUs (AMD EPYC)."]}